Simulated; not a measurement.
{"formula": "Ca12AuZn6", "space_group": "Im-3", "property": "plasma frequency and Fermi velocity", "method": {"name": "r²SCAN", "program": "The DFT code and BoltzTraP2 26.3.1", "known_error": "In our tests on 28 metals, its plasma frequencies missed the measured ones by 13% in the median and were mostly too high, most of all in the magnets Fe and FeSn, at 1.7 and 2.6 times the measured."}, "notes": ["BoltzTraP2 interpolated the bands from 396 irreducible k-points. The sums over the Fermi surface are at 300 K, without spin–orbit coupling. The plasma frequency is Drude's, unscreened. All electrons are taken to have one mean free path λ, which isn't calculated. Correlations that make electrons heavier are left out.", "These are the figures of the magnetic order that is given, and can change much with that order."], "caution": "The crystal's structure or ground state is in some doubt; see the notes after the results.", "values": {"plasma_frequency_eV": 2.14, "rms_fermi_velocity_1e5_m_per_s": 2.63, "resistivity_times_mean_free_path_1e-16_ohm_m2": 31.9, "spin_polarisation_of_current_percent": -24}, "structure": {"cell": {"a": 10.394}, "sites": [["Ca", "24g", 0, 0.183, 0.2904], ["Au", "2a", 0, 0, 0], ["Zn", "12e", 0.1212, 0, 0.5]], "relaxed_in": "r²SCAN", "starting_structure": "a calculated one from the Alexandria database"}, "ground_state": {"method": "r²SCAN", "program": "dft", "energy_above_hull_meV_per_atom": 72, "magnetic_order": "ferromagnetic", "kind_of_order_is_decided_in_this_method": false}, "notes_on_the_results": {"notes": ["The mean plasma frequency is 1.32 eV for the majority spin and 1.69 eV for the minority spin, which add in squares. In these sums the two spins have 0.29 and 0.46 states per eV and atom, with root-mean-square velocities of 2.59 and 2.65 × 10⁵ m/s. With one relaxation time, the current's spin polarisation is 24%, in favour of the minority spin.", "The remaining notes are on the crystal's structure and ground state.", "The magnetic order is undecided, since no order with opposed spins was tried. DFT often gives a metal weak moments that the real one lacks, so this one's may not be real."]}, "run_times": {"this_property": ["r²SCAN single point with band energies, 7 runs (19 atoms, 6×6×6 k-mesh, spin-polarised): from 98 s (bands at 35 k-points) to 6.0 min (bands at 320 k-points) on 16 vCPUs (Intel Xeon), summing to 24 min.", "BoltzTraP2, band interpolation and Boltzmann transport, 4 runs (19 atoms): from 3 s (20 bands, 35 irreducible k-points) to 8 s (20 bands, 396 irreducible k-points) on 4 vCPUs (AMD EPYC), summing to 19 s.", "Together these used 6.5 vCPU-hours."]}}